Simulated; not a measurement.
{"formula": "Ta2V3Fe", "space_group": "R-3m", "property": "altermagnetism and spin splitting", "method": {"name": "r²SCAN", "program": "dft", "known_error": "Its classing of a given order agreed with a second analysis for all 137 antiferromagnets in our tests, so it is as sure as the calculated order and structure."}, "notes": ["In the calculated order, spins are opposed in all of the Fe–Fe pairs at 4.94 Å and in none at 4.99 Å. The real crystal's pattern can be another.", "The values leave out spin–orbit coupling.", "The remaining notes are on the crystal's structure and ground state.", "r²SCAN can give a metal moments that are too large, or that the real one lacks, and can choose the wrong order."], "values": {"is_altermagnet": false, "largest_spin_moment_within_a_sphere_μB": 1.54}, "structure": {"cell": {"a": 4.99, "c": 12.046}, "sites": [["Ta", "6c", 0, 0, 0.3734], ["V", "9d", 0.5, 0, 0.5], ["Fe", "3a", 0, 0, 0]], "relaxed_in": "r²SCAN", "starting_structure": "a calculated one from the Alexandria database"}, "ground_state": {"method": "r²SCAN", "program": "dft", "energy_above_hull_meV_per_atom": 0, "magnetic_order": "antiferromagnetic"}, "notes_on_the_results": {"notes": ["It isn't an altermagnet, since a translation takes one spin's atoms to the other's, which makes the two spins' bands the same at every k-point. None of the orders that were searched is one."]}}